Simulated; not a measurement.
{"material": "amorphous SiO₂/largely crystalline HfO₂ with an oxide layer of 75% Be and 25% Ta", "family": "dipole layers between amorphous silica and largely crystalline hafnia", "design": {"dopant": "Be", "codopant": "Ta", "share": 25}, "added_cations_1e14_per_cm2": {"Be": 5.44, "Ta": 1.81}, "method": "Learned potentials made this structure. NEP89 quenched the two films, and PET-MAD relaxed them, and then, with every mass set to 25 u, melted the middle of the stack at 5000 K, held it at 3200 K for 4.5 ps, cooled it to 1400 K in 9 ps and then to 100 K, and relaxed it. r²SCAN at 500 eV (PAW, Γ point, dipole correction) then relaxed it for up to 12 steps, towards 0.12 eV/Å. Atoms tagged 0 stayed where the potentials put them, and those tagged 2 moved as one body. The undoped stacks' and crystalline oxides' values were calculated beforehand in the DFT code, with the same PAW files. A threshold shift is the vacuum step of a blank, which is the same stack with a layer of HfO₂, less this stack's.", "check_against_measurements": "This method missed its check: for six elements, differences between mean shifts were 0.32 V off, where 0.25 was allowed and predicting no change gives 0.44. That supports a large change's direction, and not its size. The other quantities are unchecked. No measured shift was compared for Be.", "limits": "There is no silicon channel, gate metal or fixed charge, and the layer was put at the interface by hand. The potentials have no explicit long-range electrostatics. PET-MAD's energies favour large dipoles more than r²SCAN's do, so it probably exaggerates differences between layers. The slab's free faces can set its gap. The melt's height is fixed by an assumed volume for each oxide, which the added thickness mostly repeats.", "note": "This is one small glass. Its step scatters from glass to glass by 0.6 to 1.2 V, depending on the layer, so only the mean of many is a prediction. A state's shares are as the DFT code divides it among the atoms, and another division would give other shares.", "zero_of_the_shifts": "The blank only adds HfO₂ to HfO₂, which should shift nothing, yet its vacuum step lies 0.26 ± 0.05 V from that of the stack with no layer, for an unknown cause. So the zero of these shifts is unsure by about that much, and those from the blank were mostly more negative than the measured ones.", "threshold_shift_of_all_cells_V": {"mean": 0.172, "standard_error": 0.075, "cells": 128, "mean_from_the_stack_with_no_layer": 0.437}, "r2SCAN": {"vacuum_step_hafnia_less_silica_eV": -1.477, "slab_gap_eV": 4.05, "highest_filled_state_shares": {"Si": 0.0, "O": 0.96, "Hf": 0.04, "Be": 0.0, "Ta": 0.0}, "lowest_empty_state_shares": {"Si": 0.02, "O": 0.36, "Hf": 0.17, "Be": 0.01, "Ta": 0.44}, "threshold_shift_V": 0.072, "largest_force_left_eV_per_angstrom": 0.068, "dopants": {"Be": {"effective_coordination_number": 3.18, "oxygen_bond_angstrom": 1.576, "share_of_its_oxygens_on_Si": 0.41, "share_of_its_oxygens_on_Hf": 0.71}, "Ta": {"effective_coordination_number": 4.76, "oxygen_bond_angstrom": 1.908, "share_of_its_oxygens_on_Si": 0.4, "share_of_its_oxygens_on_Hf": 0.7}}, "Si_O_Si_bridges": 42, "oxygens_on_one_Si": 13, "O_O_bonds": 0}, "structure_from_the_learned_potentials": {"cell_angstrom": [10.5, 10.5, 28.0], "elements": "Si O Si O O Si Si O Si O O O O Si O Si O O O O Si O Si O O Si Si Si O O O O Si O O Si O O O Si O O O Si O Si O O O O O O O Si Si O O O O O O O Si Si Si O Si O O Si O O O Hf O O O Hf Hf O Hf O O O O O O O O O O Hf O O O Hf O O O Hf O O O O O Hf O O O Hf O Hf O Hf Hf O Hf O O O O O Hf Hf O Hf Hf O O O Hf O Hf Hf O O Hf O O O Hf O Hf Hf O Be Be O O O Be Ta Ta O O O Be O Be O O O Be", "tags": "0000110001101111111110100001111010101101010011010100110011100000000011001221112122121221222111111121221122212212212212111222111122122112212221111111111111111111111", "positions_angstrom": [[4.75, 7.036, 8.591], [2.42, 5.132, 5.845], [0.911, 1.338, 6.11], [9.968, 1.146, 5.341], [6.698, 9.091, 11.581], [7.119, 5.486, 9.238], [4.015, 5.354, 6.223], [6.361, 6.863, 8.801], [9.177, 10.267, 5.774], [10.028, 7.472, 9.439], [5.631, 0.926, 11.787], [8.077, 5.046, 7.944], [8.744, 5.652, 14.368], [4.21, 0.905, 10.988], [6.021, 4.557, 9.938], [0.694, 7.938, 12.55], [2.772, 4.35, 10.172], [10.228, 6.535, 11.867], [4.49, 1.04, 9.394], [1.861, 8.931, 9.511], [1.625, 4.872, 9.208], [4.184, 5.686, 7.832], [2.979, 8.555, 10.642], [8.884, 2.545, 8.056], [4.571, 6.675, 5.435], [6.017, 2.934, 6.198], [1.333, 4.062, 6.439], [6.974, 0.172, 11.226], [2.161, 7.768, 11.815], [7.803, 3.118, 14.498], [3.516, 9.961, 11.251], [9.097, 10.41, 7.414], [6.405, 8.399, 13.063], [2.568, 8.235, 5.454], [3.338, 2.153, 11.549], [8.727, 3.839, 7.083], [10.285, 9.058, 11.691], [7.035, 0.74, 9.682], [7.56, 3.459, 5.993], [9.741, 6.177, 10.344], [10.188, 4.301, 6.445], [7.751, 8.067, 13.837], [1.618, 2.688, 5.604], [0.97, 7.788, 8.807], [1.844, 6.426, 8.845], [9.97, 0.148, 11.42], [4.386, 8.223, 7.531], [0.572, 0.9, 12.357], [6.209, 0.022, 7.45], [9.945, 0.64, 9.846], [0.701, 8.116, 7.272], [10.209, 9.089, 5.254], [0.116, 4.874, 9.86], [2.917, 3.727, 11.63], [6.171, 10.5, 5.82], [0.667, 1.459, 7.71], [8.196, 5.825, 10.423], [4.127, 4.638, 12.259], [4.106, 7.564, 10.009], [5.818, 1.536, 5.358], [7.659, 10.104, 5.244], [1.819, 3.884, 7.96], [4.148, 8.184, 5.908], [5.887, 1.155, 8.56], [1.2, 8.951, 5.968], [4.926, 4.071, 5.805], [9.696, 1.158, 8.3], [5.078, 9.391, 5.319], [5.305, 7.204, 13.074], [6.301, 3.434, 13.928], [1.77, 10.483, 5.98], [5.759, 2.565, 7.769], [1.602, 7.662, 19.114], [4.346, 2.534, 22.332], [0.346, 9.538, 20.743], [7.006, 4.263, 19.153], [5.669, 4.745, 14.654], [6.135, 9.663, 18.388], [7.012, 7.784, 21.229], [9.702, 7.732, 15.726], [4.349, 6.033, 22.331], [3.203, 0.785, 22.754], [2.02, 3.002, 16.806], [5.645, 7.783, 22.701], [0.452, 0.972, 16.573], [0.348, 6.036, 20.743], [5.597, 9.537, 20.745], [1.242, 6.201, 16.923], [0.393, 4.284, 22.698], [8.122, 2.534, 20.94], [8.125, 6.035, 20.938], [2.759, 4.856, 17.1], [6.637, 7.808, 18.98], [8.119, 9.443, 17.2], [7.405, 5.61, 16.822], [6.255, 5.931, 18.381], [9.737, 3.033, 12.878], [1.863, 0.802, 19.049], [8.453, 4.284, 22.751], [0.17, 6.024, 18.696], [5.594, 2.536, 20.745], [3.204, 7.785, 22.753], [4.49, 5.491, 17.705], [9.268, 7.188, 18.257], [0.343, 2.533, 20.741], [9.598, 2.533, 22.328], [3.202, 4.285, 22.756], [5.656, 9.622, 13.921], [5.644, 4.283, 22.701], [9.601, 9.533, 22.332], [6.932, 0.894, 19.079], [9.597, 6.033, 22.328], [0.396, 0.785, 22.7], [10.296, 4.903, 13.351], [1.761, 4.285, 21.227], [2.874, 9.535, 20.941], [1.053, 0.44, 14.678], [5.597, 6.034, 20.744], [4.19, 9.28, 18.231], [1.547, 9.112, 16.604], [1.663, 4.326, 18.959], [8.455, 0.786, 22.756], [4.348, 9.535, 22.33], [7.011, 0.784, 21.23], [2.834, 4.577, 15.095], [0.836, 2.384, 18.322], [4.182, 5.82, 13.986], [7.922, 2.412, 16.788], [2.872, 2.535, 20.943], [2.875, 6.033, 20.941], [8.024, 2.587, 18.759], [5.644, 0.786, 22.703], [1.761, 0.784, 21.226], [2.299, 9.408, 18.446], [5.367, 2.151, 14.403], [8.123, 9.535, 20.947], [1.763, 7.784, 21.227], [5.755, 0.167, 16.593], [8.454, 7.782, 22.755], [0.395, 7.786, 22.699], [7.01, 4.284, 21.227], [9.661, 4.084, 18.003], [8.961, 0.662, 16.597], [8.675, 4.334, 16.018], [6.476, 3.583, 12.367], [0.732, 2.433, 12.792], [8.962, 8.104, 17.086], [0.119, 4.18, 15.237], [0.979, 8.968, 13.932], [1.492, 3.886, 12.363], [8.645, 7.196, 14.646], [4.924, 0.428, 14.978], [1.315, 7.598, 15.49], [0.916, 6.654, 13.784], [3.104, 0.212, 15.036], [1.516, 2.253, 14.202], [5.655, 4.318, 11.377], [8.416, 0.533, 11.912], [8.871, 2.149, 13.79], [9.57, 1.361, 18.541], [9.345, 0.888, 14.63], [3.13, 7.181, 15.194], [1.634, 3.411, 15.239]]}, "structure_after_r2SCAN": {"cell_angstrom": [10.5, 10.5, 28.0], "elements": "Si O Si O O Si Si O Si O O O O Si O Si O O O O Si O Si O O Si Si Si O O O O Si O O Si O O O Si O O O Si O Si O O O O O O O Si Si O O O O O O O Si Si Si O Si O O Si O O O Hf O O O Hf Hf O Hf O O O O O O O O O O Hf O O O Hf O O O Hf O O O O O Hf O O O Hf O Hf O Hf Hf O Hf O O O O O Hf Hf O Hf Hf O O O Hf O Hf Hf O O Hf O O O Hf O Hf Hf O Be Be O O O Be Ta Ta O O O Be O Be O O O Be", "tags": "0000110001101111111110100001111010101101010011010100110011100000000011001221112122121221222111111121221122212212212212111222111122122112212221111111111111111111111", "positions_angstrom": [[4.75, 7.036, 8.591], [2.42, 5.132, 5.845], [0.911, 1.338, 6.11], [9.968, 1.146, 5.341], [6.794, 9.135, 11.57], [7.141, 5.497, 9.241], [4.015, 5.354, 6.223], [6.361, 6.863, 8.801], [9.177, 10.267, 5.774], [10.033, 7.488, 9.449], [5.671, 0.948, 11.783], [8.077, 5.046, 7.944], [8.877, 5.73, 14.387], [4.248, 0.922, 10.987], [6.064, 4.544, 9.939], [0.76, 8.01, 12.567], [2.815, 4.379, 10.156], [10.279, 6.583, 11.872], [4.497, 1.03, 9.39], [1.866, 8.936, 9.505], [1.639, 4.876, 9.209], [4.184, 5.686, 7.832], [3.0, 8.585, 10.626], [8.884, 2.545, 8.056], [4.571, 6.675, 5.435], [6.017, 2.934, 6.198], [1.333, 4.062, 6.439], [7.031, 0.221, 11.218], [2.212, 7.799, 11.815], [7.949, 3.23, 14.538], [3.54, 9.985, 11.245], [9.097, 10.41, 7.414], [6.543, 8.451, 13.057], [2.568, 8.235, 5.454], [3.402, 2.191, 11.541], [8.727, 3.839, 7.083], [10.338, 9.121, 11.726], [7.055, 0.779, 9.673], [7.56, 3.459, 5.993], [9.762, 6.197, 10.365], [10.188, 4.301, 6.445], [7.894, 8.123, 13.824], [1.618, 2.688, 5.604], [0.97, 7.788, 8.807], [1.848, 6.43, 8.838], [10.018, 0.209, 11.43], [4.386, 8.223, 7.531], [0.643, 0.975, 12.325], [6.209, 0.022, 7.45], [9.962, 0.653, 9.844], [0.701, 8.116, 7.272], [10.209, 9.089, 5.254], [0.139, 4.889, 9.886], [3.003, 3.768, 11.612], [6.171, 10.5, 5.82], [0.667, 1.459, 7.71], [8.215, 5.856, 10.425], [4.234, 4.664, 12.228], [4.118, 7.576, 10.006], [5.818, 1.536, 5.358], [7.659, 10.104, 5.244], [1.819, 3.884, 7.96], [4.148, 8.184, 5.908], [5.887, 1.155, 8.56], [1.2, 8.951, 5.968], [4.926, 4.071, 5.805], [9.696, 1.158, 8.3], [5.078, 9.391, 5.319], [5.461, 7.24, 13.053], [6.452, 3.508, 13.945], [1.77, 10.483, 5.98], [5.759, 2.565, 7.769], [1.847, 7.759, 19.124], [4.602, 2.643, 22.34], [0.602, 9.646, 20.752], [7.232, 4.388, 19.168], [5.782, 4.81, 14.653], [6.34, 9.76, 18.406], [7.268, 7.893, 21.237], [9.85, 7.797, 15.746], [4.605, 6.141, 22.339], [3.459, 0.893, 22.762], [2.19, 3.076, 16.792], [5.901, 7.891, 22.71], [0.634, 1.018, 16.598], [0.604, 6.145, 20.751], [5.852, 9.645, 20.753], [1.447, 6.287, 16.921], [0.649, 4.392, 22.706], [8.378, 2.643, 20.948], [8.38, 6.143, 20.946], [2.95, 4.922, 17.089], [6.839, 7.907, 18.987], [8.309, 9.524, 17.226], [7.595, 5.743, 16.848], [6.432, 6.032, 18.402], [9.845, 3.104, 12.893], [2.088, 0.915, 19.057], [8.708, 4.393, 22.759], [0.403, 6.133, 18.709], [5.85, 2.644, 20.753], [3.46, 7.894, 22.761], [4.684, 5.557, 17.696], [9.516, 7.317, 18.301], [0.599, 2.642, 20.749], [9.854, 2.642, 22.336], [3.458, 4.394, 22.764], [5.792, 9.661, 13.926], [5.9, 4.392, 22.709], [9.857, 9.642, 22.34], [7.153, 0.986, 19.085], [9.853, 6.142, 22.337], [0.652, 0.894, 22.709], [10.405, 4.971, 13.348], [2.017, 4.393, 21.236], [3.13, 9.644, 20.949], [1.214, 0.514, 14.701], [5.853, 6.142, 20.752], [4.383, 9.381, 18.251], [1.737, 9.173, 16.61], [1.901, 4.422, 18.962], [8.711, 0.895, 22.764], [4.604, 9.643, 22.338], [7.267, 0.893, 21.238], [2.978, 4.65, 15.075], [1.038, 2.482, 18.341], [4.314, 5.869, 13.939], [8.122, 2.512, 16.812], [3.128, 2.644, 20.951], [3.131, 6.142, 20.95], [8.21, 2.695, 18.772], [5.9, 0.895, 22.711], [2.017, 0.892, 21.234], [2.494, 9.514, 18.444], [5.56, 2.198, 14.417], [8.379, 9.643, 20.956], [2.019, 7.893, 21.235], [5.936, 0.231, 16.599], [8.71, 7.89, 22.763], [0.651, 7.894, 22.708], [7.266, 4.393, 21.235], [9.869, 4.196, 18.026], [9.141, 0.752, 16.636], [8.855, 4.444, 16.055], [6.61, 3.635, 12.38], [0.822, 2.493, 12.791], [9.144, 8.182, 17.109], [0.276, 4.265, 15.244], [1.112, 9.058, 13.934], [1.598, 3.952, 12.372], [8.792, 7.275, 14.664], [5.09, 0.484, 14.989], [1.474, 7.679, 15.482], [0.986, 6.747, 13.788], [3.264, 0.319, 15.057], [1.624, 2.322, 14.198], [5.75, 4.326, 11.388], [8.464, 0.597, 11.917], [9.004, 2.247, 13.846], [9.77, 1.484, 18.569], [9.488, 0.991, 14.668], [3.272, 7.25, 15.131], [1.784, 3.49, 15.234]]}, "run_times": ["melt and quench of 2 cells with the learned potential PET-MAD, 64 runs (163 atoms): 3,108 to 7,064 s each on 4 vCPUs (AMD EPYC).", "r²SCAN relaxation, 128 runs (163 atoms): 104 to 1,560 s each on 16 vCPUs (AMD EPYC, Intel Xeon).", "HSE06 single point, 4 runs (163 atoms): 369 to 661 s each on 16 vCPUs (AMD EPYC, Intel Xeon)."]}